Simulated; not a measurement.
{"formula": "C30H26Cu3N4O10", "space_group": "P-1", "property": "Bader charges", "method": {"name": "r²SCAN+rVV10, with Bader's analysis of the density", "program": "our DFT code", "known_error": "In our tests on over 100 crystals, our DFT code's and VASP's mean charges of an element differed by 0.01 e in the median, and by about 0.3 e at most, in perchlorates, where our DFT code's match a calculation with all the electrons."}, "notes": ["Sites are numbered by element in the order of the structure's list, and are given only where an element's atoms differ by 0.05 e or more.", "A Bader charge is not an oxidation state: in a salt it's usually smaller, and in an alloy it also counts how the atoms share the space.", "Our own script averages the atoms' charges, and gives any maximum of the density on a bond between two like atoms of a non-metal or metalloid to those atoms.", "The remaining notes are on the crystal's structure and ground state.", "r²SCAN binds monovalent Cu in oxides too weakly against divalent Cu and the metal, by about 0.1 eV for each Cu atom in our test against measurement. So it makes Cu₂O unstable against CuO and Cu, though the real one is stable.", "Without a U, the gap in r²SCAN+rVV10 of a compound with moments on an open d shell can be several times too narrow.", "r²SCAN+rVV10 can choose the wrong magnetic order, or give one to a crystal that really has none."], "caution": "The crystal's structure or ground state is in some doubt; see the notes after the results.", "structure": {"cell": {"a": 7.756, "b": 10.124, "c": 10.158, "alpha": 112.21, "beta": 94.37, "gamma": 106.36}, "sites": [["N", "2i", 0.155, 0.1543, 0.1969], ["N", "2i", 0.3031, 0.1283, 0.2542], ["H", "2i", 0.1066, 0.5517, 0.4133], ["H", "2i", 0.0596, 0.8355, 0.3142], ["H", "2i", 0.0715, 0.3195, 0.9176], ["H", "2i", 0.1425, 0.9982, 0.698], ["H", "2i", 0.1658, 0.3739, 0.6088], ["H", "2i", 0.2494, 0.3725, 0.3553], ["H", "2i", 0.2971, 0.3673, 0.8845], ["H", "2i", 0.2646, 0.2298, 0.4613], ["H", "2i", 0.3157, 0.1593, 0.9313], ["H", "2i", 0.2619, 0.3793, 0.0591], ["H", "2i", 0.2797, 0.7235, 0.1817], ["H", "2i", 0.4504, 0.5568, 0.7937], ["H", "2i", 0.4451, 0.2771, 0.6791], ["Cu", "1a", 0, 0, 0], ["Cu", "2i", 0.4024, 0.9902, 0.1224], ["C", "2i", 0.0127, 0.6688, 0.7658], ["C", "2i", 0.0142, 0.5251, 0.6703], ["C", "2i", 0.1394, 0.2872, 0.2641], ["C", "2i", 0.1667, 0.7648, 0.8781], ["C", "2i", 0.1683, 0.4853, 0.6817], ["C", "2i", 0.1777, 0.8293, 0.3727], ["C", "2i", 0.2081, 0.3142, 0.942], ["C", "2i", 0.2047, 0.8855, 0.5218], ["C", "2i", 0.3031, 0.7683, 0.2993], ["C", "2i", 0.3272, 0.7255, 0.8865], ["C", "2i", 0.3267, 0.5862, 0.7871], ["C", "2i", 0.3538, 0.181, 0.3954], ["C", "2i", 0.3611, 0.8857, 0.605], ["C", "2i", 0.455, 0.7662, 0.3762], ["C", "2i", 0.4874, 0.824, 0.5302], ["O", "2i", 0.0861, 0.9446, 0.5942], ["O", "2i", 0.1742, 0.8962, 0.9812], ["O", "2i", 0.1935, 0.1596, 0.8974], ["O", "2i", 0.3774, 0.9461, 0.7447], ["O", "2i", 0.4723, 0.8293, 0.989]], "relaxed_in": "r²SCAN+rVV10", "starting_structure": "a measured one from the Crystallography Open Database"}, "values": {"mean_charges_e": {"N": -0.85, "H": 0.14, "Cu": 1.2, "C": 0.27, "O": -1.19}, "charges_of_unlike_sites_e": {"H1": 0.07, "H2": 0.07, "H3": 0.03, "H4": 0.63, "H5": 0.03, "H6": 0.08, "H7": 0.02, "H8": 0.09, "H9": 0.64, "H10": 0.01, "H11": 0.04, "H12": 0.04, "H13": 0.03, "C1": 0.03, "C2": -0.03, "C3": 0.61, "C4": 0.62, "C5": -0.02, "C6": -0.01, "C7": 0.49, "C8": 0.55, "C9": -0.02, "C10": 0.65, "C11": -0.05, "C12": 0.59, "C13": 0.75, "C14": -0.04, "C15": 0.01}, "mean_basin_volumes_Å3": {"N": 11.5, "H": 6.1, "Cu": 10.1, "C": 9.8, "O": 14.1}}, "ground_state": {"method": "r²SCAN+rVV10", "program": "our DFT code", "energy_above_hull_meV_per_atom": 274, "magnetic_order": "ferrimagnetic", "kind_of_order_is_decided_in_this_method": false}, "notes_on_the_results": {"notes": ["The basins leave out 3% of the cell, where the density is under 0.001 electrons per bohr³.", "The remaining notes are on the crystal's structure and ground state.", "Its volume ends 6% smaller than in the measured structure from which it began. The calculation leaves out thermal and zero-point expansion.", "The magnetic order is undecided, since the lowest states are too close to rank with confidence."]}, "run_times": {"this_property": ["Our DFT code, r²SCAN+rVV10 single point with Bader charges (73 atoms, 96 k-points, spin-polarised): 4.0 min on 16 vCPUs (AMD EPYC)."]}}